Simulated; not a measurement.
{"step": "Hf(NH2)Cl2* → Hf(NH)Cl2* + H*", "face": "HfN(100)", "about": "Part of a network of reactions for the thermal atomic layer deposition of HfN on itself. The slab was cut from the crystal at rev-vdW-DF2's lattice (a = 4.529 Å), and is 6.9 Å thick, with its lowest 50% of atoms held and Hf and N outermost. In rev-vdW-DF2 it had the lowest surface energy of 6 endings with the film's own formula, of 6 low-index faces that aren't polar, each in its smallest cell. In rev-vdW-DF2's tests of this slab with Cl, CO and an adatom, a finer k-mesh than the energies' moved an energy of adsorption by up to 0.02 eV (1.1%), a wider cell (where the site was the same) by 0.01 eV (0.6%), and more held layers by 0.07 eV (3.0%), where the percentages are of those energies' mean size. Its low work function can bring the program's warning of density in the vacuum, but 7.5 Å more vacuum moved the energies of NH₃, NH₂ and Br by at most 0.001 eV (0.1% of their binding). Vibrations are taken on a rigid slab, so by the reduced mass the stretch of a bond to one of its N, other than H's, can be a quarter or more too low.", "method": "Plane-wave PAW DFT in our DFT code. rev-vdW-DF2 made the structures and vibrations, from starts that learned potentials proposed, and r²SCAN+rVV10, optB88-vdW and RPBE are single points on those structures. optB88-vdW is close kin to rev-vdW-DF2, so their agreement shows little, and RPBE has no dispersion, so it binds large fragments too weakly. A star marks what is adsorbed. Each fragment is alone in its cell on a clean face, where a film that grows is crowded and rough. Energies are electronic, with no zero-point energy unless they say so. The slab is Hf40N40, with its lowest 40 atoms held, in a cell of 1.03 nm² by 25 Å, with a dipole correction. Its k-mesh is 2×2 shifted for structures and 3×3 for energies, which are extrapolated from a Gaussian smearing of 0.2 eV. Each energy had a search for lower electronic states. rev-vdW-DF2's also tested for a magnet, and the other methods have spin only where it found one. Wavenumbers are with the slab held still, so by the reduced mass the stretch of a bond to one of its atoms is too low, by up to about half where that atom is much the lighter. Reactants and products are each at their lowest found, and apart, from runs that aren't among those timed here. Atoms count as bonded within 1.22 times the sum of their covalent radii plus 0.1 Å, and hollows of different stacking aren't told apart.", "search": "The learned potential PET-MAD began 18 scans and 40 guesses with the bonds half made, and refined the lowest, which it also tried at 24 other places. Another learned potential climbed from 32 copies of the lowest tops. DFT tried 1 of the lowest paths, and a lower one may exist. Moves between sites and conformers are taken to be faster than the step. One calculator jumped between all these structures, which is the likely cause of any warning on its trajectory's energy.", "known_errors": ["Against 15 barriers of small molecules on Ru, Rh, Ir and NiAl, derived from measurements (three are those of functionals that match molecular beams, one of them RPBE), the mean absolute error was 0.41 eV (46% of the mean size) in rev-vdW-DF2, 0.50 (55%) in r²SCAN+rVV10, 0.35 (39%) in optB88-vdW and 0.16 (18%) in RPBE. On average rev-vdW-DF2 put the 7 from the gas 0.56 eV (77%) too low, the 5 splittings on the surface 0.29 eV (31%) too low and the 3 recombinations 0.28 eV (22%) too high. In rev-vdW-DF2, 29 differences between them of over 0.2 eV (0.87 on average) were 58% off, and 86% had the right sign. So rev-vdW-DF2 missed our pass mark (0.2 eV and 25%, with differences under 50% off and 85% right in sign). RPBE met it. Trends between faces are barely tested. No measured case had a halogen, a precursor or a large ligand, or was on Mo or a silicide.", "In all 26 whole reactions that were checked against tabulated enthalpies (of metal halides, carbonyls and RuO₄), all four methods put the way from the gaseous precursor to the film too far uphill, by a mean 1.6 to 1.9 eV a molecule (47% to 57% of the mean size). Their spread doesn't show this error, and how it's shared among the steps is unknown.", "A random 162 steps were searched again on PET-MAD alone, about three times as hard and from another seed. In rev-vdW-DF2 its top was over 0.1 eV lower (about 14% of a typical barrier) in 24, and that much higher in 11. Only 10 of the lower ones were converged saddles that lead to the products, and those were at most 0.5 eV lower.", "As a test of the program alone, VASP made r²SCAN+rVV10 single points on the same structures for 1099 steps of smaller fragments without spin. Its barriers differed from our DFT code's by a mean 0.004 eV (0.6% of their mean size), and by at most 0.03."], "outcome": "The top is a saddle that was converged on DFT's forces, with a negative curvature along its mode. DFT relaxations from its two sides gave the structures before and after it. Those could stop at 0.05 eV/Å, so either may be a shelf and no true minimum.", "top_above_the_reactants_eV": {"rev-vdW-DF2": 0.65, "r²SCAN+rVV10": 0.69, "optB88-vdW": 0.66, "RPBE": 0.69, "range": "0.04 eV, 6% of their mean size (0.04 eV without RPBE)"}, "reaction_energy_eV": {"rev-vdW-DF2": -0.31, "r²SCAN+rVV10": -0.57, "optB88-vdW": -0.45, "RPBE": -0.44, "range": "0.26 eV, 59% of their mean size (0.26 eV without RPBE)", "signs": "agree"}, "rates": {"about": "By transition-state theory, at kT/h over the highest in free energy of the top and the two sides, with no tunnelling, diffusion or count of equivalent paths. Where two fragments meet, a constant is per site, and is to be multiplied by both coverages. The adsorbate's atoms vibrate harmonically on a rigid slab, with imaginary modes and those under 50 cm⁻¹ raised to that, which understates the entropy of what is loosely bound.", "°C": [200, 300, 400], "forward": {"rev-vdW-DF2_zero_point_change_to_the_top_eV": -0.17, "rev-vdW-DF2_prefactor_over_the_top_at_300_°C_per_s": "5.1e+12", "log10_rate_constant_per_s": {"rev-vdW-DF2": [7.6, 8.5, 9.2], "r²SCAN+rVV10": [7.1, 8.1, 8.9], "optB88-vdW": [7.4, 8.4, 9.0], "RPBE": [7.1, 8.1, 8.8], "range": [0.5, 0.4, 0.4], "range_without_RPBE": [0.5, 0.4, 0.3]}}, "backward": {"rev-vdW-DF2_zero_point_change_to_the_top_eV": 0.01, "rev-vdW-DF2_prefactor_over_the_top_at_300_°C_per_s": "5.5e+12", "log10_rate_constant_per_s": {"rev-vdW-DF2": [2.5, 4.3, 5.5], "r²SCAN+rVV10": [-0.7, 1.6, 3.3], "optB88-vdW": [0.8, 2.9, 4.4], "RPBE": [0.5, 2.7, 4.2], "range": [3.2, 2.7, 2.2], "range_without_RPBE": [3.2, 2.7, 2.2]}}}, "in_rev-vdW-DF2": {"apart": {"Hf(NH2)Cl2*": "Hf to 4 Hf and 1 N; Cl to 1 Hf (×2); N to 1 Hf", "Hf(NH)Cl2*": "Hf to 4 Hf and 1 N; Cl to 1 Hf (×2); N to 1 Hf", "H*": "H to 1 Hf"}, "along_the_path": {"before": {"eV_against_the_top_on_the_structures_mesh": -0.62, "parting_N4–H5_Å": 1.02, "bonded": "Hf to 4 Hf and 1 N; Cl to 1 Hf (×2); N to 1 Hf"}, "top": {"eV_against_the_top_on_the_structures_mesh": 0.0, "parting_N4–H5_Å": 1.33, "bonded": "Hf to 4 Hf and 1 N; Cl to 1 Hf (×2); N to 1 Hf"}, "after": {"eV_against_the_top_on_the_structures_mesh": -2.06, "parting_N4–H5_Å": 2.89, "bonded": "Hf to 4 Hf and 1 N; Cl to 1 Hf (×2); N to 1 Hf; H to 1 Hf"}}, "at_the_top": {"bonds_to_the_slab_Å": {"Hf1–N(s)": [2.08], "Hf1–Hf(s)": [3.11, 3.14, 3.19, 3.21], "Cl2–Hf(s)": [2.62], "Cl3–Hf(s)": [2.65], "N4–Hf(s)": [2.27]}, "own_bonds_Å": {"Hf1–Cl2": 2.6, "Hf1–Cl3": 2.54, "Hf1–N4": 2.01, "Hf1–H5": 2.01, "N4–H5": 1.33, "N4–H6": 1.02}, "bader_charge_e": -0.8, "bader_charges_e": {"Hf1": 1.7, "Cl2": -0.73, "Cl3": -0.73, "N4": -1.33, "H5": -0.07, "H6": 0.37}, "work_function_eV": {"clean": 2.87, "with_it": 3.43}, "d_band_centre_of_the_bonded_atoms_when_clean_eV": 1.44, "largest_move_of_a_slab_atom_Å": 0.17, "wavenumbers_cm-1": "1289i 64 74 79 114 156 165 175 195 228 262 343 525 624 689 897 1516 3432", "structure_Å": "Hf1 0.00 0.00 2.11; Cl2 2.37 -0.96 2.58; Cl3 1.04 2.27 2.60; N4 -1.22 -1.60 2.22; H5 -1.95 -0.50 2.10; H6 -1.73 -2.19 2.87; Hf(s) -2.05 1.09 -0.01; Hf(s) 1.09 2.13 -0.04; Hf(s) 2.15 -1.01 -0.03; Hf(s) -1.00 -2.06 0.01; N(s) 0.06 0.02 0.03"}}, "run_times": ["a search for a fragment's poses with the learned potential PET-MAD (86 atoms): 323 s on 16 vCPUs (AMD EPYC).", "a search for a step's saddles with the learned potential PET-MAD (86 atoms): 251 s on 16 vCPUs (AMD EPYC).", "rev-vdW-DF2 search for a saddle and its ends in our DFT code, with the learned potential PET-MAD choosing the steps (86 atoms): 685 s on 16 vCPUs (Intel Xeon).", "rev-vdW-DF2 relaxation of a slab in our DFT code (80 atoms): 41 s on 16 vCPUs (AMD EPYC).", "rev-vdW-DF2 single point on a slab in our DFT code, with a search for lower electronic states, 3 runs (80 to 86 atoms): 50 to 1,468 s each on 16 vCPUs (AMD EPYC, Intel Xeon).", "r²SCAN+rVV10 single point on a slab in our DFT code, with a search for lower electronic states, 2 runs (80 to 86 atoms): 185 to 191 s each on 16 vCPUs (AMD EPYC).", "optB88-vdW single point on a slab in our DFT code, with a search for lower electronic states, 2 runs (80 to 86 atoms): 68 to 74 s each on 16 vCPUs (AMD EPYC).", "RPBE single point on a slab in our DFT code, with a search for lower electronic states, 2 runs (80 to 86 atoms): 60 to 112 s each on 16 vCPUs (AMD EPYC, Intel Xeon).", "searches for saddles and their ends with a learned potential, and not DFT (86 atoms): 15 s on one shared H100.", "rev-vdW-DF2 force constants of an adsorbate by finite differences in our DFT code (86 atoms): 1,271 s on 16 vCPUs (AMD EPYC)."]}